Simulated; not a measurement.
{"formula": "CH3ON5", "space_group": "Cc", "property": "band gap", "method": {"name": "HSE06, without phonons or spin–orbit coupling, but for the values that name the coupling", "program": "dft", "known_error": "In our tests on crystals of molecules or rare-gas atoms, HSE06's gap was 2 to 4.6 eV narrower than our G₀W₀'s and 3.8 narrower than one measured band gap, though 0.3 above one edge of absorption."}, "structure": {"cell": {"a": 11.639, "b": 3.466, "c": 10.173, "beta": 114.91}, "sites": [["C", "4a", 0, 0.1078, 0], ["H", "4a", 0.0603, 0.185, 0.7118], ["H", "4a", 0.3226, 0.4792, 0.9811], ["H", "4a", 0.3316, 0.2551, 0.3383], ["O", "4a", 0.0396, 0.4294, 0.8175], ["N", "4a", 0.0761, 0.2548, 0.9424], ["N", "4a", 0.0796, 0.0332, 0.6287], ["N", "4a", 0.1982, 0.2048, 0.036], ["N", "4a", 0.2006, 0.0306, 0.1486], ["N", "4a", 0.3751, 0.3775, 0.4382]], "relaxed_in": "r²SCAN+rVV10", "starting_structure": "a calculated one from the Materials Cloud three-dimensional crystals database, as copied in the data set Massive Atomic Diversity"}, "values": {"band_gap_eV": 4.5, "gap_type": "direct", "valence_top_at": "Γ", "conduction_bottom_at": "Γ", "least_direct_gap_eV": 4.5, "band_gap_with_spin_orbit_eV": 4.5}, "ground_state": {"method": "r²SCAN+rVV10", "program": "dft", "energy_above_hull_meV_per_atom": 419, "band_gap_eV": 3.45, "magnetic_order": "none"}, "notes_on_the_results": {"notes": ["Spin–orbit coupling doesn't change the gap in r²SCAN on this structure, and so is taken not to change HSE06's."]}, "run_times": {"this_property": ["HSE06 single point with band energies (20 atoms, 36 k-points, bands at 4 k-points): 25 s on 16 vCPUs (Intel Xeon).", "r²SCAN single point (20 atoms, 54 k-points): 17 s on 4 vCPUs (Intel Xeon).", "r²SCAN single point (20 atoms, 240 k-points): 17 s on 16 vCPUs (Intel Xeon).", "r²SCAN single point with band energies (20 atoms, 54 k-points, bands at 102 k-points): 18 s on 16 vCPUs (Intel Xeon).", "r²SCAN single point with band energies (20 atoms, 54 k-points, bands at 5 k-points): 13 s on 4 vCPUs (Intel Xeon).", "r²SCAN+SOC single point with band energies (20 atoms, 54 k-points, with a search for the band edges over many further k-points): 46 s on 16 vCPUs (Intel Xeon).", "Together these used 30 vCPU-minutes.", "Of these, the runs added for a study of the band edges with spin–orbit coupling (methods run: r²SCAN, r²SCAN+SOC) used 24 vCPU-minutes.", "A calculation may also rest on runs that weren't added for it."]}}